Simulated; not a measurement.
{"formula": "BaYFe4O7", "space_group": "C2", "property": "dielectric response", "method": {"name": "r²SCAN+U (U = 2.5 eV on Fe) finite displacements for the vibrations and the Born charges, by forces and Berry phases, and HSE06 perturbation theory for the electronic permittivity, at 0 K, in its magnetic order", "program": "dft", "known_error": "In our tests of this method on magnetic insulators in which HSE06 gave a value, most of them with a U, the electronic permittivity was typically 5% from the measured one (12 crystals, whose mean errors reached 10%), and the static one typically 7% (15, many measured at room temperature, whose mean errors reached 21%)."}, "notes": ["Perturbation theory here doesn't take r²SCAN with spin, so the electronic permittivity is HSE06's, on the same structure.", "The indices and the reflectance, at normal incidence, hold well below the gap and above the vibrations, and the polarisability is by Clausius and Mossotti's relation. A single permittivity is a mean over directions, and the single index and the reflectance follow from the mean electronic permittivity. The principal indices are listed lowest first, and the birefringence is their spread.", "Tensors have x along a and y in the plane of a and b, and a Born tensor is that of the atom at its site's listed position, with a row for each direction of the field. An element's sites are numbered in the structure's order.", "The listed frequencies are harmonic, at Γ and transverse, with each degenerate set given once, and a negative one is imaginary. Stability away from Γ wasn't calculated.", "The remaining notes are on the crystal's structure and ground state.", "In our tests on oxides, the gap in r²SCAN with a U missed measured ones by 0.5 eV on average, and was about as often too wide as too narrow.", "r²SCAN+U can choose the wrong magnetic order, or give one to a crystal that really has none.", "With a U, an order of the d orbitals can distort a crystal far more than it really does."], "caution": "Some of these results are doubtful; see the notes after them.", "values": {"static_permittivity": null, "electronic_permittivity": 5.12, "ionic_permittivity": null, "refractive_index": 2.26, "principal_refractive_indices": [2.07, 2.082, 2.597], "birefringence": 0.527, "reflectance_below_the_gap": 0.15, "electronic_polarisability_Å3_per_formula_unit": 24.7, "static_permittivity_tensor": null, "electronic_permittivity_tensor": [[5.48, 0, -1.2], [0, 4.29, 0], [-1.2, 0, 5.6]], "born_charges_e": [{"site": "Ba", "mean": 2.77, "tensor": [[2.66, 0, -0.38], [0, 2.92, 0], [0.08, 0, 2.74]]}, {"site": "Y", "mean": 4.75, "tensor": [[5.1, 0, -0.29], [0, 4.28, 0], [-0.89, 0, 4.86]]}, {"site": "Fe1", "mean": 2.48, "tensor": [[2.96, 2.01, 0.25], [-0.03, 2.46, -0.02], [-0.42, -2.43, 2.01]]}, {"site": "Fe2", "mean": 2.0, "tensor": [[1.98, -0.07, 0.94], [-0.11, 2.31, -0.05], [0.52, -0.06, 1.72]]}, {"site": "O1", "mean": -3.39, "tensor": [[-4.54, 0, 0.6], [0, -2.28, 0], [2.53, 0, -3.36]]}, {"site": "O2", "mean": -2.37, "tensor": [[-2.28, 0, -0.76], [0, -2.84, 0], [-0.3, 0, -2.0]]}, {"site": "O3", "mean": -1.21, "tensor": [[-0.52, 0, -1.18], [0, -3.12, 0], [-1.15, 0, 0.01]]}, {"site": "O4", "mean": -2.5, "tensor": [[-3.83, -0.7, -0.38], [-0.37, -2.15, -0.24], [0.88, 0.42, -1.53]]}, {"site": "O5", "mean": -2.25, "tensor": [[-1.33, 0.06, 0.2], [0.23, -2.1, -0.02], [-1.11, 0.48, -3.32]]}], "infrared_active_frequencies_cm-1": [-118, 18, 79, 83, 103, 107, 113, 121, 139, 160, 162, 190, 201, 205, 223, 237, 256, 256, 293, 293, 298, 309, 372, 391, 407, 409, 430, 446, 454, 505, 515, 530, 535, 567, 569, 640], "permittivity_that_each_adds": null, "other_optical_frequencies_cm-1": [], "highest_polar_longitudinal_frequency_cm-1": 656}, "structure": {"cell": {"a": 8.54, "b": 9.407, "c": 6.028, "beta": 132.32}, "sites": [["Ba", "2a", 0, 0, 0], ["Y", "2b", 0, 0.2525, 0.5], ["Fe", "4c", 0.0235, 0.6464, 0.7466], ["Fe", "4c", 0.2449, 0.3888, 0.2599], ["O", "2a", 0, 0.5218, 0], ["O", "2b", 0, 0.0151, 0.5], ["O", "2b", 0, 0.4977, 0.5], ["O", "4c", 0.1965, 0.7781, 0.4074], ["O", "4c", 0.2011, 0.2292, 0.0033]], "relaxed_in": "r²SCAN+U (U = 2.5 eV on Fe)", "starting_structure": "a calculated one from the Materials Project"}, "ground_state": {"method": "r²SCAN+U", "program": "dft", "energy_above_hull_meV_per_atom": 48, "magnetic_order": "antiferromagnetic"}, "notes_on_the_results": {"notes": ["The static permittivity is too unsure to count as a result. A vibration at Γ is imaginary, at 118i cm⁻¹, so in r²SCAN+U the crystal would distort, unless zero-point motion or heat holds it. The ions' response holds only at a minimum. Moving the atoms along the vibration at 118i cm⁻¹ would lower the space group to P1. From the electrons and the real vibrations alone, the static permittivity would be 12.8 along b, and from 42.9 to 104 in the plane of a and c, with a mean of 53.0. That leaves out a polar vibration that came out imaginary or at zero, so a real crystal's value may be far higher for a field along that vibration's dipole.", "The lowest optical vibration's kinetic energy is 66% Fe and 33% O, and the highest one's 99% O.", "By site, the lowest vibration's kinetic energy is 64% Fe1.", "Where the gap without exact exchange is narrow or closed, as it is here, HSE06's electronic permittivity can be far off.", "For comparison, the crystal was relaxed again and calculated wholly in PBEsol, with a U of 3.5 eV on Fe. Its volume there is 1.9% smaller. Its gap on the k-mesh is then 1.07 eV. That gives a mean electronic permittivity of 6.97 and no firm static one, with the lowest vibration at 226i cm⁻¹. That relaxation, and any run in PBEsol with phonons or Berry phases, count in this record's times, but not in its values.", "The remaining notes are on the crystal's structure and ground state.", "The crystal's relaxation began in space group I-4 with 13 atoms in the primitive cell, and didn't keep that symmetry.", "The lowest calculated mixture of competing phases rests on the fitted energy of Fe, with which that metal's compounds are usually off by 0.1 eV for each of its atoms, and seldom by over 0.3. Alloys and other metal-rich compounds of Fe are left out in r²SCAN+U, and one of them might lower the mixture."]}, "run_times": {"this_property": ["r²SCAN+U finite-difference Γ-point phonons with their ground state (26 atoms, 72 k-points, spin-polarised): 55 min on 16 vCPUs (AMD EPYC).", "r²SCAN+U single point with Berry-phase polarisation, 40 runs (26 atoms, 180 k-points, spin-polarised): 7.9 to 13 min each on 16 vCPUs (AMD EPYC), summing to 7.1 h.", "HSE06 single point (26 atoms, 30 k-points, spin-polarised): 27 min on 16 vCPUs (AMD EPYC).", "HSE06 DFPT permittivity and Born charges with their ground state (26 atoms, 30 k-points, further k-points of its own for the field's response, spin-polarised): 13 min on 32 vCPUs (AMD EPYC).", "PBEsol+U single point, 2 runs (26 atoms, 30 k-points, spin-polarised): 33 to 60 s each on 4 vCPUs (AMD EPYC).", "PBEsol+U single point (26 atoms, 108 k-points, spin-polarised): 43 s on 16 vCPUs (AMD EPYC).", "PBEsol+U search for the lowest filling of the orbitals (26 atoms, 8 k-points, spin-polarised, light settings): 2.4 min on 4 vCPUs (AMD EPYC).", "PBEsol+U relaxation (26 atoms, 30 k-points, spin-polarised, 8 steps): 28 s on 16 vCPUs (AMD EPYC).", "PBEsol+U single point with band energies, 2 runs (26 atoms, 108 k-points, spin-polarised): 43 s (bands at 24 k-points) and 69 s (bands at 77 k-points) on 16 vCPUs (AMD EPYC).", "PBEsol+U DFPT Γ-point phonons, permittivity and Born charges with their ground state (26 atoms, 72 k-points, further k-points of its own for the field's response, spin-polarised): 10 min on 16 vCPUs (AMD EPYC).", "Together these used 147 vCPU-hours."]}}